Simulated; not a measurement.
{"formula": "Ge7Si25", "space_group": "P1", "property": "point defect", "of": {"defect": "In on Ge's site", "site": ["Ge", "1a", 0.9951, 0.9949, 0.2534]}, "method": {"name": "DD-RSH-CAM supercell at one k-point, with the atoms held where r²SCAN left them after a search in PBEsol, and corrected for its size", "program": "VASP 6.6.1, with our DFT code for the band gap and the permittivities, and pydefect 0.10.1 for the correction", "known_error": "Four deep acceptors' levels were 0.4 to 1.2 eV deeper than measured."}, "notes": ["Only the nearest neighbours are listed, so longer bonds may be left out."], "caution": "Some of these results are doubtful; see the notes after them.", "structure": {"cell": {"a": 6.721, "b": 6.722, "c": 15.523, "alpha": 90, "beta": 90, "gamma": 70.53}, "sites": [["Ge", "1a", 0, 0, 0], ["Ge", "1a", 0.0003, 0.5004, 0.1248], ["Ge", "1a", 0.3725, 0.873, 0.7513], ["Ge", "1a", 0.3789, 0.8723, 0.2521], ["Ge", "1a", 0.8712, 0.3775, 0.2544], ["Ge", "1a", 0.8729, 0.3722, 0.751], ["Ge", "1a", 0.9951, 0.9949, 0.2534], ["Si", "1a", -0.0001, 0.4999, 0.3804], ["Si", "1a", -0.0005, 0.4994, 0.625], ["Si", "1a", -0.0003, 0.4998, 0.8767], ["Si", "1a", 0.3733, 0.3736, 0.3782], ["Si", "1a", 0.373, 0.3732, 0.6259], ["Si", "1a", 0.3732, 0.3735, 0.8771], ["Si", "1a", 0.3729, 0.8734, 0.5022], ["Si", "1a", 0.3786, 0.8727, 0.0012], ["Si", "1a", 0.3792, 0.3729, 0.1258], ["Si", "1a", 0.4953, 0.4953, 0.2525], ["Si", "1a", 0.4949, 0.4948, 0.7514], ["Si", "1a", 0.5003, 0.0002, 0.1249], ["Si", "1a", 0.4998, -0.0002, 0.3795], ["Si", "1a", 0.4995, -0.0004, 0.625], ["Si", "1a", 0.4999, -0.0003, 0.8775], ["Si", "1a", 0.5, 0.4998, 0.0009], ["Si", "1a", 0.4995, 0.4995, 0.5021], ["Si", "1a", 0.8705, 0.8768, 0.1257], ["Si", "1a", 0.8716, 0.3773, 0.9991], ["Si", "1a", 0.8722, 0.8719, 0.3808], ["Si", "1a", 0.8722, 0.8718, 0.8747], ["Si", "1a", 0.8733, 0.3726, 0.5026], ["Si", "1a", 0.8728, 0.8726, 0.6259], ["Si", "1a", 0.9948, 0.9947, 0.7506], ["Si", "1a", 0.9995, 0.9994, 0.503]], "relaxed_in": "r²SCAN", "starting_structure": "a calculated one from the Open Quantum Materials Database"}, "values": {"host_band_gap_eV": 1.0, "stable_charges": [0, -1], "transition_levels": [{"charges": "0/-1", "above_valence_band_eV": null, "below_conduction_band_eV": null}]}, "ground_state": {"method": "r²SCAN", "program": "our DFT code", "energy_above_hull_meV_per_atom": 6, "magnetic_order": "none"}, "notes_on_the_results": {"notes": ["Charges from +1 to −1 were calculated, in a supercell of 96 atoms whose images lie 11.0 Å apart. There, at one mean-value k-point, away from Γ, VASP relaxed eight defect structures with PBEsol, and then, with r²SCAN, the best at each charge that the defect held. A relaxation stops, often at its first step in the second functional, once it is predicted to gain under 4 meV more in the first or 8 meV in the second, and that gain is counted. One that runs out of steps may have up to 50 meV left. The size correction (after Kumagai and Oba) uses a static permittivity of 12.3. Of three sites it is on the one that is lowest at a charge of −1, by 0.02 and 0.07 eV in PBEsol. Its other charges were started only there, and on another site its levels may differ. Of the seven sites that Ge has, only three were calculated.", "VASP then ran DD-RSH-CAM on two of the defect's structures and on the perfect cell, with the atoms held. Those are the states that were stable in r²SCAN or might become so, and the hybrid hasn't tested any other charge. The valence-band top is the perfect cell's highest level, moved by r²SCAN's step from its k-point to the true top, and the gap of 1.0 eV is DD-RSH-CAM's by our DFT code. DD-RSH-CAM's share of exact exchange falls from 100% at short range to 8% at long range, which is the inverse of the crystal's electronic permittivity, and is half way between at 0.4 Å.", "A carrier is widely spread in the hybrid. In so small a cell its exchange with itself and the size correction then make its level too deep, so that isn't settled. In our tests such acceptors came out 0.15 to 0.35 eV deeper than measured.", "As the Fermi level rises through the gap, the defect's charge goes from 0 to −1. (0/−1) isn't settled, and came out 0.25 eV above the valence-band top and 0.75 eV below the conduction-band bottom. No positive state was found to be stable in the gap.", "Counting from the valence-band top, the study from r²SCAN's energies, in HSE06's gap of 1.1 eV, has (0/−1) shallow, about 0.029 eV from the valence-band top by a hydrogen-like model.", "At a charge of −1, it has 2 Si at 2.50 Å and 2 Ge at 2.54 Å, where Ge had 2 Si at 2.39 Å and 2 Ge at 2.43 Å. At a charge of 0, with one unpaired electron, it has 2 Si at 2.53 Å and 2 Ge at 2.54 to 2.58 Å, where Ge had 2 Si at 2.39 Å and 2 Ge at 2.43 Å.", "At a charge of 0 a carrier has a wide orbital, which in so small a cell gains up to 0.12 eV too much by exchange with itself, so it may be bound that much less.", "The remaining notes are on the crystal's structure and ground state.", "At its size, the gap in r²SCAN is typically 20 to 40% too narrow, by our tests, and can be under half the real one."]}, "run_times": {"this_property": ["Our DFT code, r²SCAN DFPT permittivity and Born charges with their ground state (32 atoms, 32 k-points, 147-point k-mesh for the density and further k-points of its own for the field's response): 19 min on 16 vCPUs (AMD EPYC).", "Our DFT code, RPA@r²SCAN dielectric matrix at one q-point with its ground state (32 atoms, 2 k-points, 2,758 empty bands, 100 eV screening cutoff): 4.1 min on 16 vCPUs (AMD EPYC).", "Our DFT code, DD-RSH-CAM single point (32 atoms, 18 k-points): 5.0 min on 32 vCPUs (AMD EPYC).", "Our DFT code, DD-RSH-CAM's screened stand-in single point with band energies (32 atoms, 18 k-points, bands at 4 k-points): 7.7 min on 32 vCPUs (AMD EPYC).", "Our DFT code, r²SCAN single point (32 atoms, 18 k-points): 12 s on 16 vCPUs (AMD EPYC).", "Our DFT code, HSE06 single point with band energies (32 atoms, 18 k-points, bands at 4 k-points): 5.1 min on 32 vCPUs (AMD EPYC).", "Our DFT code, r²SCAN single point with band energies (32 atoms, 40 k-points, bands at 4 k-points): 24 s on 16 vCPUs (AMD EPYC).", "Our DFT code, r²SCAN DFPT Γ-point phonons, permittivity and Born charges with their ground state (32 atoms, 32 k-points, 147-point k-mesh for the density and further k-points of its own for the field's response): 22 min on 16 vCPUs (AMD EPYC).", "pydefect, finite-size charge corrections, 8 runs: 1 to 3 s each on 4 vCPUs (AMD EPYC), summing to 20 s.", "Its runs, timed or not, include those on the perfect crystal, and the semilocal search for the defect's structures."]}}